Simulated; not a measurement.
{"formula": "ZnAl2S4", "space_group": "Pm", "property": "orbital make-up of the electronic states", "method": {"name": "r²SCAN, with Löwdin's projections of the states", "program": "our DFT code", "known_error": "In our tests on 61 crystals, our DFT code and VASP agreed within 0.05 eV on a centre and 1 point on a share nine times in ten, but another choice of orbitals often changes a share by 10 to 60% of itself, and typically moves a centre by 0.1 eV, or by 0.3 for an early metal's d and 0.7 for a metal's p."}, "notes": ["Our DFT code projects the states on free atoms' orbitals, made orthogonal by Löwdin's method, and our own script averages over energy, so counts and shares are approximate.", "A shell's centre is the mean energy of the middle 80% of its filled states, over all its element's atoms, and its marks are the means around their 10% and 90% points. Its count includes its share of the bonds, so a formally empty shell has one too.", "In our tests against measurement (in arXiv:1505.05245 and arXiv:2007.11150), r²SCAN put the d states of Zn and Cd 1.6 to 3.2 eV too high.", "Energies are from the valence-band top, and states are counted down to −17 eV. A shell may have gaps between its marks, so its centre is a mean and needn't be a level. Weight in a distant band can pull a mark far out, and the centre too.", "The shares of the highest filled and the lowest empty state are means over any states that are degenerate with them. Those within 0.3 eV can differ, since a flatter band nearby can outweigh that state.", "The remaining notes are on the crystal's structure and ground state.", "The gap in r²SCAN is typically 20 to 30% too narrow, by our tests."], "caution": "Some of these results are doubtful; see the notes after them.", "values": {"filled_shells": {"Zn 3d": {"electrons_per_atom": 10.0, "centre_eV": -7.25, "lower_mark_eV": -7.4, "upper_mark_eV": -6.4}, "Al 3p": {"electrons_per_atom": 1.6, "centre_eV": null, "lower_mark_eV": null, "upper_mark_eV": -2.5}, "S 3p": {"electrons_per_atom": 4.9, "centre_eV": -3.24, "lower_mark_eV": -6.1, "upper_mark_eV": -1.2}}, "shares_within_0.3_eV_of_the_valence_band_top_percent": {"S 3p": 94, "Al 3p": 4, "the rest": 2}, "shares_within_0.3_eV_of_the_conduction_band_bottom_percent": {"Al 3p": 32, "S 3p": 8, "the rest": 60}, "shares_of_the_highest_filled_state_percent": {"S 3p": 95, "Al 3p": 3, "the rest": 2}, "shares_of_the_lowest_empty_state_percent": {"Al 3p": 8, "S 3p": 6, "the rest": 87}}, "structure": {"cell": {"a": 6.11, "b": 3.658, "c": 6.55, "beta": 90.26}, "sites": [["Zn", "1a", 0, 0, 0], ["Al", "1b", 0.011, 0.5, 0.4834], ["Al", "1b", 0.4666, 0.5, 0.8045], ["S", "1a", 0.3791, 0, 0.9956], ["S", "1a", 0.8598, 0, 0.3278], ["S", "1b", 0.3672, 0.5, 0.487], ["S", "1b", 0.8548, 0.5, 0.8112]], "relaxed_in": "r²SCAN", "starting_structure": "a calculated one from the Materials Project"}, "ground_state": {"method": "r²SCAN", "program": "our DFT code", "energy_above_hull_meV_per_atom": 65, "magnetic_order": "none"}, "notes_on_the_results": {"notes": ["Part of Al 3p lies far down, among the s bands, which pull its lower mark down to −13.7 eV, and can pull its centre too, which comes out at −7.04 eV, so neither is given as a value.", "The rest of the states lies in shells that aren't named, such as most elements' outer s, or in no orbital, as between the atoms. At the conduction-band bottom it is so large that the named shells are a poor description. Most metals' empty p shells aren't projected on, so their neighbours' counts and shares take in part of that weight.", "The remaining notes are on the crystal's structure and ground state.", "The crystal lies 65 meV per atom above another structure of this formula, a measured one (COD 2310489) in space group Fd-3m."]}, "run_times": {"this_property": ["Our DFT code, r²SCAN single point with density of states (7 atoms, 112 k-points, 1,215-point k-mesh for the density of states): 21 s on 16 vCPUs (Intel Xeon)."]}}